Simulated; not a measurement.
{"formula": "Sc4Bi2AsSe", "space_group": "P2/m", "property": "plasma frequency and Fermi velocity", "method": {"name": "r²SCAN", "program": "The DFT code and BoltzTraP2 26.3.1", "known_error": "In our tests on 28 metals, its plasma frequencies missed the measured ones by 13% in the median and were mostly too high, most of all in the magnets Fe and FeSn, at 1.7 and 2.6 times the measured."}, "notes": ["BoltzTraP2 interpolated the bands from 826 irreducible k-points. The sums over the Fermi surface are at 300 K, without spin–orbit coupling. The plasma frequency is Drude's, unscreened. All electrons are taken to have one mean free path λ, which isn't calculated. Correlations that make electrons heavier are left out."], "structure": {"cell": {"a": 6.978, "b": 4.032, "c": 7.099, "beta": 109.06}, "sites": [["Sc", "2m", 0.2361, 0, 0.7242], ["Sc", "2n", 0.2515, 0.5, 0.2724], ["Bi", "1a", 0, 0, 0], ["Bi", "1e", 0.5, 0.5, 0], ["As", "1f", 0, 0.5, 0.5], ["Se", "1g", 0.5, 0, 0.5]], "relaxed_in": "r²SCAN", "starting_structure": "a calculated one from the Alexandria database"}, "values": {"plasma_frequency_eV": 3.34, "rms_fermi_velocity_1e5_m_per_s": 5.33, "resistivity_times_mean_free_path_1e-16_ohm_m2": 24.2, "lowest_plasma_frequency_eV": 2.95, "highest_plasma_frequency_eV": 3.54, "resistivity_times_mean_free_path_along_best_axis_1e-16_ohm_m2": 22.3, "resistivity_times_mean_free_path_along_worst_axis_1e-16_ohm_m2": 28.7}, "ground_state": {"method": "r²SCAN", "program": "dft", "energy_above_hull_meV_per_atom": 52, "magnetic_order": "none"}, "notes_on_the_results": {"notes": ["The plasma frequency is 3.54 eV along b, 3.48 at 4° from a and 2.95 at 4° from the normal to the ab plane, with a root mean square of 3.34. On their own k-mesh, these sums have 0.35 states per eV and atom at the Fermi level.", "The resistivity times λ is 22.3 × 10⁻¹⁶ Ω m² along b, 22.5 at 5° from a and 28.7 at 5° from the normal to the ab plane, with a harmonic mean of 24.2."]}, "run_times": {"this_property": ["r²SCAN single point with band energies, 5 runs (8 atoms, 240 k-points): from 10 s (bands at 113 k-points) to 18 s (bands at 826 k-points) on 16 vCPUs (AMD EPYC), summing to 70 s.", "BoltzTraP2, band interpolation and Boltzmann transport, 3 runs (8 atoms, 5 bands): from 2 s (298 irreducible k-points) to 4 s (826 irreducible k-points) on 4 vCPUs (AMD EPYC), summing to 9 s.", "Together these used 19 vCPU-minutes."]}}